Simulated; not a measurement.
{"formula": "Y2W3O12", "space_group": "Pbcn", "property": "point defect", "of": {"defect": "interstitial H"}, "method": {"name": "HSE06 supercell at one k-point, with the atoms held where r²SCAN left them after a search in PBEsol, and corrected for its size", "program": "VASP 6.6.1, with our DFT code for the band gap and the permittivities, and pydefect 0.10.1 for the correction", "known_error": "Hydrogen's levels were 0.09 eV from measured ones on average in eight semiconductors, though in wide gaps it came out deep where a shallow state is also seen."}, "notes": ["Charges from +1 to −1 were calculated, in a supercell of 68 atoms whose images lie 10.1 Å apart. There, at one mean-value k-point, away from Γ, VASP relaxed eleven defect structures with PBEsol, and then, with r²SCAN, the best at each charge that the defect held. A relaxation stops, often at its first step in the second functional, once it is predicted to gain under 4 meV more in the first or 8 meV in the second, and that gain is counted. One that runs out of steps may have up to 50 meV left. The size correction (after Kumagai and Oba) uses a static permittivity of 5.9 to 6.3 by axis.", "Only its likeliest places were calculated, so a lower one may have been missed. Only the nearest neighbours are listed, so longer bonds may be left out.", "In such a compound of W, HSE06's gap may be too wide as well as too narrow, and the levels' depths err with it.", "The remaining notes are on the crystal's structure and ground state.", "A real form can lie above another if it is made at high pressure or temperature. DFT can also misrank two forms, as r²SCAN puts rutile above anatase, and hcp Co above bcc.", "In a wide-gap oxide of Ti, V, Nb, Ta, Mo or W, the gap in r²SCAN is typically 0 to 15% below the measured edge of absorption, by our tests."], "caution": "The crystal's structure or ground state is in some doubt; see the notes after the results.", "values": {"host_band_gap_eV": 6.16, "stable_charges": [1, -1], "further_charges_may_be_stable": true, "transition_levels": [{"charges": "+1/-1", "above_valence_band_eV": 4.48, "below_conduction_band_eV": 1.68}]}, "structure": {"cell": {"a": 14.05, "b": 10.05, "c": 10.158}, "sites": [["Y", "8d", 0.1179, 0.2508, 0.032], ["W", "4c", 0, 0.5256, 0.25], ["W", "8d", 0.143, 0.1085, 0.3844], ["O", "8d", 0.0329, 0.1802, 0.431], ["O", "8d", 0.0616, 0.3727, 0.8646], ["O", "8d", 0.0831, 0.4232, 0.1662], ["O", "8d", 0.139, 0.0658, 0.9121], ["O", "8d", 0.1627, 0.1394, 0.2145], ["O", "8d", 0.236, 0.18, 0.4794]], "relaxed_in": "r²SCAN", "starting_structure": "a calculated one from the Materials Project"}, "ground_state": {"method": "r²SCAN", "program": "our DFT code", "energy_above_hull_meV_per_atom": 17, "magnetic_order": "none"}, "notes_on_the_results": {"notes": ["VASP then ran HSE06 on three of the defect's structures and on the perfect cell, with the atoms held. Those are the states that were stable in r²SCAN or might become so, and the hybrid hasn't tested any other charge. The valence-band top is the perfect cell's highest level, moved by r²SCAN's step from its k-point to the true top, and the gap of 6.2 eV is HSE06's by our DFT code. These values leave out spin–orbit coupling, which narrows the ground state's gap by 0.02 eV.", "As the Fermi level rises through the gap, the defect's charge goes from +1 to −1. (+1/−1) lies 4.48 eV above the valence-band top and 1.68 eV below the conduction-band bottom. It takes more than one electron at once, but there the charge 0 lies 0.01 eV higher, so near that a negative U isn't shown.", "Counting from the valence-band top, the study from r²SCAN's energies, in the same gap, has (+1/−1) at 4.34 eV.", "At a charge of +1, it has 1 O at 1.02 Å. At a charge of −1, it has 1 W at 1.89 Å, 1 Y at 2.22 Å and 1 O at 2.29 Å, and one O atom has moved 0.9 Å away from it.", "The remaining notes are on the crystal's structure and ground state.", "The crystal lies 17 meV per atom above another structure of this formula, one built by analogy in space group C2/c."]}, "run_times": {"this_property": ["Our DFT code, r²SCAN single point (68 atoms, 8 k-points): 15 s on 16 vCPUs (AMD EPYC).", "Our DFT code, HSE06 single point with band energies (68 atoms, 4 k-points, bands at 3 k-points): 12 min on 32 vCPUs (AMD EPYC).", "Our DFT code, r²SCAN single point with band energies (68 atoms, 18 k-points, bands at 4 k-points): 21 s on 16 vCPUs (AMD EPYC).", "Our DFT code, r²SCAN DFPT Γ-point phonons, permittivity and Born charges with their ground state (68 atoms, 8 k-points, further k-points of its own for the field's response): 7.8 min on 16 vCPUs (AMD EPYC).", "pydefect, finite-size charge corrections, 13 runs: 2 to 4 s each on 4 vCPUs (Intel Xeon), summing to 43 s.", "Its runs, timed or not, include those on the perfect crystal, and the semilocal search for the defect's structures."]}}